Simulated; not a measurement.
{"material": "amorphous Si₃N₄", "defect": "interstitial Ni", "method": "These results are calculated by density functional theory, in the hybrid HSE06 unless a key names another functional. The film is modelled by 6 periodic cells, with no surface, which were chosen from 32 for a low energy, a wide gap and few dangling bonds. First learned NEP potentials quenched them from the melt at about 20 K/ps and a chosen density, with springs against gas molecules, and the learned PET-MAD-S 1.6 annealed those. r²SCAN then aged each by keeping whichever of over 100 local disturbances lowered it, and r²SCAN+rVV10 relaxed it to zero stress. Plain r²SCAN then relaxed its atoms once more. Each site is a random hollow of a cell. The film only relaxes about the defect, and isn't melted or annealed with it, so an impurity that was there during growth may be bonded otherwise. The search can move the defect by a bond or more, and to another place at each charge. Our plane-wave PAW DFT code relaxed each charge at fixed volume and spin, first in r²SCAN (500 eV) from distorted starts and from the neighbouring charges' structures, and then in HSE06 (450 eV) from the best of those, at Γ. Spin–orbit coupling and zero-point motion are left out. Charged cells have Kumagai and Oba's correction, and vertical levels that of Gake et al., both in our own code, with the film's dielectric constants from perturbation theory in r²SCAN, at Γ in one to three of its cells.", "known_error": "In our tests, mostly on vacancies, H and main-group guests in oxides and nitrides, a site's thermodynamic level in HSE06 moved by 0.05 eV in VASP at the same structures (root mean square), by 0.2 in a cell four times as large, and by 0.2 with 60% more starts, which moved a mean of six sites by 0.1. Most hardly moved, and a few by 1 eV or more. Those starts moved HSE06's vertical levels by 0.4 eV, and formation energies in both HSE06 and r²SCAN by 0.2, apart from two sites in Si₃N₄. Where we compared them, HSE06's gaps of such cells lay from about 1.5 eV under measured ones (SiO₂ and AlN) to about 1 over (Nb₂O₅), so whether a level near an edge is in a real film's gap isn't settled.", "check_against_measurements": "We found no measured level of an identified defect in an amorphous nitride. In HSE06, eleven vertical levels in amorphous oxides were 0.9 eV from measured absorption, photoemission and detrapping energies (root mean square), which misses our bar of 0.6, though an absorption also has the attraction that these leave out. The error in a change was 1.2 eV, against 2.1 for predicting none. HSE06's thermodynamic levels in two silicate glasses failed against redox potentials in melts: under 80% of pairs were in order, and changes were worse than predicting none. A melt compensates each charge and these cells don't, and the errors follow the defect's charge, by about 1 eV for each unit.", "definitions": "A level is the Fermi level at which two relaxed charges are equal in energy, whatever barrier lies between them. A vertical level keeps the atoms of its first charge, and has no attraction between electron and hole. Each method's edges are its own highest filled and lowest empty levels of the same cell with nothing added. They can be tail states, and they and the film's own traps can lie on the miscoordinated atoms that a fast quench leaves. U is the level at which a charge gains an electron less that at which it loses one. It is given only at sites where every carrier is on or beside the defect, and the spin on the Ni changes in both steps with no bond between anions made or broken, so its mean needn't be the difference of the mean levels. A carrier counts as spread if under about half of it lies in a sphere of 15 atoms' volume. So small a cell can't hold a shallow, hydrogen-like state. A state with no unpaired electron is spin-restricted. Each method has its own state of each charge, which is the lowest that it found, except that one with a spread carrier has to be 0.7 eV lower to count, and one with a carrier trapped elsewhere 0.5 eV. Charges that weren't tried can be lower, as the film itself can trap further carriers. A bond is any contact within 0.45 Å of the covalent radii's sum that no third atom bridges at over 80°. Formation energies have the Fermi level at the method's own valence edge, and exchange atoms with fcc Ni. They leave out what the glass itself gained, where undoing the defect shows a gain. If the Ni held all the change, its formal valence would be the charge. An atom's spin or share is that in its Voronoi cell.", "charges_tried": ["+3", "+2", "+1", "0"], "charges_left_out_as_too_large_for_the_cell": ["+4"], "site": "4 of 6", "place_angstrom": [3.85, 1.72, 5.28], "the_host_cells_atoms_by_number_of_bonds_in_r2scan": {"N": {"2": 3, "3": 56, "4": 5}, "Si": {"4": 46, "5": 2}}, "structure_before_relaxing_made_from_the_r2scan_host": {"lattice_angstrom": [[10.895, -0.11, -0.23], [-0.111, 10.593, 0.037], [-0.231, 0.037, 10.568]], "positions_angstrom": {"N1": [8.18, 4.23, 0.93], "N2": [6.52, 0.1, 9.46], "N3": [7.82, 9.2, 4.79], "N4": [3.16, 2.53, 0.58], "N5": [0.16, 4.86, 8.09], "N6": [5.73, 0.32, 6.84], "N7": [5.23, 3.56, 2.25], "N8": [5.9, 0.13, 4.06], "N9": [1.57, 10.33, 7.78], "N10": [7.11, 6.58, 0.59], "N11": [5.29, 4.15, 7.15], "N12": [2.09, 9.65, 10.44], "N13": [7.27, 9.54, 2.02], "N14": [4.32, 7.58, 6.56], "N15": [3.23, 3.65, 5.17], "N16": [2.48, 4.24, 2.72], "N17": [7.47, 2.34, 8.16], "N18": [1.25, 0.19, 2.22], "N19": [9.86, 2.35, 6.88], "N20": [9.54, 6.27, 9.98], "N21": [8.59, 1.46, 0.4], "N22": [4.88, 6.47, 9.06], "N23": [1.02, 7.09, 6.51], "N24": [9.58, 3.28, 4.01], "N25": [4.81, 5.26, 4.49], "N26": [6.9, 1.74, 2.34], "N27": [1.92, 1.7, 6.45], "N28": [6.91, 8.38, 7.76], "N29": [8.71, 10.39, 7.96], "N30": [4.51, 9.2, 8.72], "N31": [4.66, 8.19, 0.63], "N32": [4.71, 6.1, 1.79], "N33": [8.92, 7.16, 2.11], "N34": [7.29, 5.13, 8.63], "N35": [2.18, 9.92, 4.8], "N36": [9.76, 3.53, 9.56], "N37": [10.87, 2.75, 1.55], "N38": [7.17, 5.26, 3.31], "N39": [8.37, 8.78, 10.25], "N40": [5.85, 2.62, 10.38], "N41": [7.79, 4.11, 5.99], "N42": [1.22, 1.8, 4.05], "N43": [1.27, 2.48, 8.97], "N44": [5.33, 8.03, 3.6], "N45": [9.33, 7.93, 6.5], "N46": [3.6, 4.05, 9.38], "N47": [-0.28, 8.82, 8.97], "N48": [2.66, 8.55, 2.48], "N49": [1.31, 4.8, 0.21], "N50": [10.42, 10.21, 5.78], "N51": [2.99, 6.85, 4.39], "N52": [9.47, 0.51, 3.03], "N53": [5.72, 2.46, 4.88], "N54": [2.82, 5.52, 7.28], "N55": [0.02, 5.5, 2.73], "N56": [2.38, 7.81, 8.79], "N57": [3.78, 1.49, 3.0], "N58": [8.13, 1.24, 5.53], "N59": [3.88, 1.31, 8.79], "N60": [9.49, 5.95, 4.81], "N61": [0.95, 4.51, 5.32], "N62": [0.29, 7.95, 4.06], "N63": [0.25, 8.2, 1.18], "N64": [6.75, 6.78, 5.57], "Si65": [7.53, 9.54, 8.91], "Si66": [2.08, 3.61, 10.06], "Si67": [6.29, 0.96, 5.51], "Si68": [5.5, 5.11, 2.94], "Si69": [5.27, 7.87, 7.98], "Si70": [10.62, 7.15, 2.35], "Si71": [8.03, 5.71, 1.96], "Si72": [4.94, 7.01, 5.02], "Si73": [5.34, 6.65, 0.23], "Si74": [1.35, 0.1, 6.06], "Si75": [7.65, 8.09, 6.18], "Si76": [7.79, 5.53, 4.99], "Si77": [4.2, 5.05, 8.19], "Si78": [5.13, 0.16, 8.33], "Si79": [10.46, 7.28, 5.35], "Si80": [6.63, 3.06, 1.33], "Si81": [-0.21, 3.17, 8.38], "Si82": [4.85, 3.74, 5.55], "Si83": [8.1, 0.59, 1.91], "Si84": [1.75, 2.88, 5.28], "Si85": [2.38, 0.58, 3.5], "Si86": [2.02, 8.28, 4.08], "Si87": [7.11, 1.65, 9.69], "Si88": [3.44, 8.7, 9.91], "Si89": [10.62, 5.05, 9.49], "Si90": [6.99, 3.97, 7.55], "Si91": [8.9, 2.9, 5.45], "Si92": [9.89, 9.35, 7.28], "Si93": [9.53, 2.9, 0.5], "Si94": [7.93, 5.56, 10.0], "Si95": [7.91, 8.21, 1.15], "Si96": [9.12, -0.08, 4.68], "Si97": [0.98, 4.37, 1.87], "Si98": [1.35, 9.15, 8.96], "Si99": [4.19, 7.75, 2.26], "Si100": [2.68, 7.22, 7.19], "Si101": [3.54, 2.98, 2.14], "Si102": [11.0, 1.32, 2.58], "Si103": [2.93, 5.1, 4.26], "Si104": [5.48, 1.63, 3.37], "Si105": [6.51, 9.3, 3.63], "Si106": [1.56, 9.36, 1.39], "Si107": [1.18, 5.39, 6.84], "Si108": [2.27, 1.35, 8.1], "Si109": [10.42, 4.69, 4.07], "Si110": [8.53, 1.32, 7.27], "Si111": [9.9, 7.98, 10.1], "Si112": [4.21, 2.55, 9.93], "Ni113": [3.85, 1.72, 5.28]}}, "gap_in_hse06_ev": 4.14, "gap_in_r2scan_ev": 3.26, "levels": [{"charges": "+3/+2", "above_valence_edge_in_hse06_ev": -0.42, "below_conduction_edge_in_hse06_ev": 4.56, "above_valence_edge_in_r2scan_ev": -0.89, "notes_on_hse06": ["Here it lies below the valence edge, so charge +3 is at best metastable.", "Here a carrier lies mainly on the film's atoms beyond the defect's first neighbours at charge +3, in a trap that the film has anyway or that the defect made."]}, {"charges": "+2/+1", "above_valence_edge_in_hse06_ev": 1.4, "below_conduction_edge_in_hse06_ev": 2.74, "above_valence_edge_in_r2scan_ev": 0.82}, {"charges": "+1/0", "above_valence_edge_in_hse06_ev": 2.45, "below_conduction_edge_in_hse06_ev": 1.69, "above_valence_edge_in_r2scan_ev": 1.29}], "vertical_levels": [{"from_charge": "+2", "to_charge": "+1", "above_valence_edge_in_hse06_ev": 2.11, "below_conduction_edge_in_hse06_ev": 2.03}, {"from_charge": "+1", "to_charge": "+2", "above_valence_edge_in_hse06_ev": 0.6, "below_conduction_edge_in_hse06_ev": 3.54}, {"from_charge": "0", "to_charge": "+1", "above_valence_edge_in_hse06_ev": 0.26, "below_conduction_edge_in_hse06_ev": 3.88}], "u_by_charge_in_hse06_ev": {"+1": 1.05}, "states_in_hse06": [{"charge": "+3", "unpaired_electrons": 1, "carriers": "some trapped elsewhere in the film", "formation_energy_in_r2scan_ev": -0.39, "correction_included_in_hse06_ev": 2.33, "bonds_of_the_added_Ni": "N at 1.94, N at 2.12, N at 2.14, N at 2.26 Å", "atoms_with_most_spin": [{"atom": "Ni113", "spin": 1.68}, {"atom": "N34", "spin": -0.71, "from_the_added_atom_angstrom": 6.3, "bonds": "Si at 1.64, Si at 1.69 Å"}, {"atom": "N22", "spin": -0.15, "from_the_added_atom_angstrom": 4.9, "bonds": "Si at 1.81, Si at 1.81, Si at 1.83 Å"}, {"atom": "N6", "spin": 0.12, "from_the_added_atom_angstrom": 1.9, "bonds": "Si at 1.66, Si at 1.68, Ni at 1.94 Å"}], "other_minima": [{"uncorrected_energy_over_this_in_hse06_ev": 0.0, "unpaired_electrons": 3}], "unpaired_electrons_tried_in_either_method": [1, 3], "starts": {"HSE06": 4, "r²SCAN": 21}, "largest_force_ev_per_angstrom": 0.015, "relaxed_positions_of_atoms_that_moved_over_0.15_angstrom": {"N6": [5.48, 0.23, 6.71], "N14": [4.3, 7.74, 6.51], "N35": [2.33, 9.9, 4.84], "Ni113": [4.44, -0.83, 5.47]}}, {"charge": "+2", "unpaired_electrons": 2, "carriers": "on or beside the defect", "lowest_of_the_charges_tried_at_fermi_levels": "below 1.40 eV", "formation_energy_in_r2scan_ev": -1.29, "correction_included_in_hse06_ev": 1.23, "bonds_of_the_added_Ni": "N at 1.93, N at 2.12, N at 2.14, N at 2.25 Å", "atoms_with_most_spin": [{"atom": "Ni113", "spin": 1.67}, {"atom": "N6", "spin": 0.13, "from_the_added_atom_angstrom": 1.9, "bonds": "Si at 1.66, Si at 1.68, Ni at 1.93 Å"}], "unpaired_electrons_tried_in_either_method": [0, 2], "starts": {"HSE06": 1, "r²SCAN": 16}, "largest_force_ev_per_angstrom": 0.015, "relaxed_positions_of_atoms_that_moved_over_0.15_angstrom": {"N6": [5.48, 0.24, 6.71], "N14": [4.29, 7.74, 6.51], "N35": [2.33, 9.9, 4.84], "Ni113": [4.45, -0.83, 5.48]}}, {"charge": "+1", "unpaired_electrons": 1, "carriers": "on or beside the defect", "lowest_of_the_charges_tried_at_fermi_levels": "above 1.40 eV and below 2.45 eV", "formation_energy_in_r2scan_ev": -0.47, "correction_included_in_hse06_ev": 0.4, "bonds_of_the_added_Ni": "N at 2.01, N at 2.07, N at 2.16 Å", "atoms_with_most_spin": [{"atom": "Ni113", "spin": 0.95}], "unpaired_electrons_tried_in_either_method": [1, 3], "starts": {"HSE06": 1, "r²SCAN": 17}, "largest_force_ev_per_angstrom": 0.039, "relaxed_positions_of_atoms_that_moved_over_0.15_angstrom": {"N6": [5.56, 0.22, 6.75], "Ni113": [4.16, -0.87, 5.79]}}, {"charge": "0", "unpaired_electrons": 0, "carriers": "on or beside the defect", "lowest_of_the_charges_tried_at_fermi_levels": "above 2.45 eV", "formation_energy_in_r2scan_ev": 0.82, "bonds_of_the_added_Ni": "N at 1.89, N at 1.91, Si at 2.24, Si at 2.31 Å", "other_minima": [{"uncorrected_energy_over_this_in_hse06_ev": -0.03, "unpaired_electrons": 2, "carriers": "some trapped elsewhere in the film"}], "unpaired_electrons_tried_in_either_method": [0, 2], "starts": {"HSE06": 2, "r²SCAN": 19}, "largest_force_ev_per_angstrom": 0.039, "relaxed_positions_of_atoms_that_moved_over_0.15_angstrom": {"N6": [5.53, 0.17, 6.76], "N14": [4.52, 7.6, 6.49], "N31": [4.47, 8.03, 0.72], "N48": [2.71, 8.81, 2.58], "N51": [2.85, 6.74, 3.81], "N54": [2.88, 5.65, 7.16], "N64": [6.93, 6.74, 5.6], "Si72": [5.3, 6.95, 5.06], "Si74": [1.27, 0.24, 6.06], "Si99": [4.01, 7.56, 2.44], "Si100": [2.63, 7.39, 7.05], "Ni113": [3.58, -1.57, 5.75]}}]}